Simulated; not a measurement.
{"material": "amorphous Ge₂₀Sb₅S₄₈Te₂₇", "nominal_atomic_percent": {"Ge": 20.0, "S": 48.0, "Sb": 5.0, "Te": 27.0}, "how_its_cells_were_made": "A learned potential (a NEP) cooled 6 melts of about 100 atoms (starting temperature 1200 K) at 0.7 K/ps, under 0.3 GPa, and another, PET-MAD, annealed them. VASP, in r²SCAN+rVV10 without spin, then relaxed each glass's atoms and volume at 0 K. The melts were cooled under a load, which was chosen to bring six trial glasses near their measured densities. So fast a quench leaves more disorder than a real glass has, and the composition may really crystallise or unmix.", "cell": "Number 3 of 6. One cell's values scatter about the glass's.", "atoms_in_the_cell": {"Ge": 20, "S": 48, "Sb": 4, "Te": 27}, "structure": {"method": "A learned potential's quench, last relaxed in r²SCAN+rVV10 by our DFT code.", "cubic_cell_side_angstrom": 14.423, "positions_angstrom": {"Ge": [[12.25, 1.73, 9.29], [1.77, 5.06, 0.26], [8.98, 12.33, 6.29], [8.03, 5.2, 6.52], [10.02, 4.03, 3.93], [5.54, 1.74, 2.92], [0.84, 7.67, 13.63], [7.64, 6.82, 3.42], [12.67, 2.76, 3.67], [2.44, 10.92, 5.44], [0.79, 9.55, 10.86], [5.05, 4.9, 1.66], [4.22, 10.51, 2.45], [1.44, 1.79, 7.72], [6.0, 10.76, 5.5], [4.57, 1.55, 6.32], [8.85, 8.97, 5.81], [3.58, 7.73, 9.77], [0.86, 7.59, 7.84], [13.65, 4.48, 8.12]], "S": [[0.36, 11.71, 11.18], [13.82, 8.24, 12.04], [5.9, 0.63, 4.8], [2.89, 5.18, 2.2], [14.26, 6.19, 0.57], [3.59, 1.43, 1.96], [9.9, 9.89, 10.36], [5.21, 4.06, 14.06], [14.39, 3.35, 2.42], [13.27, 0.89, 4.74], [10.36, 10.56, 6.26], [13.38, 6.56, 7.31], [1.99, 6.22, 9.18], [2.59, 2.34, 9.51], [7.42, 4.66, 8.51], [9.21, 5.51, 2.51], [12.69, 2.69, 11.29], [4.47, 3.75, 6.59], [4.28, 11.9, 6.34], [7.99, 12.79, 8.23], [5.07, 6.37, 10.73], [1.42, 3.03, 13.8], [6.98, 1.16, 1.32], [8.62, 3.3, 5.48], [0.71, 3.65, 6.69], [0.28, 9.55, 8.7], [7.52, 12.12, 4.59], [4.11, 9.01, 8.15], [11.39, 8.58, 9.87], [5.22, 9.29, 4.02], [5.53, 12.26, 1.88], [2.29, 11.27, 3.23], [7.03, 9.49, 7.01], [10.14, 14.18, 5.97], [10.57, 0.39, 9.78], [5.88, 3.88, 3.43], [2.53, 0.67, 6.1], [6.53, 6.37, 5.3], [6.19, 6.9, 1.67], [5.56, 0.93, 8.21], [2.87, 9.08, 11.45], [10.72, 2.35, 2.62], [2.57, 6.36, 13.07], [11.67, 3.42, 7.94], [1.5, 9.58, 0.13], [12.02, 4.58, 4.77], [8.63, 8.82, 3.58], [0.66, 11.87, 6.19]], "Sb": [[4.97, 1.45, 14.29], [13.54, 2.7, 0.23], [8.87, 0.67, 7.91], [5.04, 3.25, 8.94]], "Te": [[11.65, 11.13, 1.74], [0.73, 7.63, 3.75], [2.43, 0.27, 11.86], [2.25, 13.18, 14.16], [9.15, 2.93, 11.59], [2.34, 12.56, 10.07], [8.37, 4.94, 13.35], [10.03, 6.85, 6.71], [10.89, 5.94, 12.9], [9.59, 12.92, 1.79], [6.47, 9.68, 11.88], [10.15, 14.38, 13.94], [6.98, 1.25, 11.52], [0.45, 14.42, 3.17], [14.0, 0.11, 8.39], [8.46, 13.19, 12.13], [7.12, 7.54, 10.24], [10.26, 10.64, 12.66], [8.18, 9.26, 13.92], [12.92, 8.85, 4.67], [14.29, 4.41, 10.67], [2.57, 8.16, 5.86], [10.65, 6.29, 10.15], [3.74, 8.76, 0.64], [13.28, 11.57, 4.13], [13.41, 14.29, 0.85], [4.97, 12.55, 14.0]]}}, "density": {"method": "The volume that VASP's r²SCAN+rVV10 gave after the learned potential's quench.", "known_error": "It was about 4% under the measured density in 32 chalcogenide glasses and films.", "g_per_cm3": 3.83}, "thermal_conductivity": {"method": "Calculated by the harmonic theory of Allen and Feldman, in r²SCAN+rVV10 without spin, by our plane-wave PAW DFT code. That relaxed the cell's atoms again at its volume, to 0.003 eV/Å, and found its force constants by perturbation theory, at 300 eV and Γ. They were interpolated to 4×4×4 wavevectors. The long-ranged forces of the Born charges are left out in this cell, where the filled and empty levels at that k-point, which may be a defect's, lie within 0.5 eV, and the levels there are smeared by 0.05 eV. A mode's diffusivity sums its couplings to the others by the heat flux, and we gave that sum's delta function a Gaussian's standard deviation of 0.49 meV, which is four spacings of the lower half of the modes. The modes have Bose–Einstein statistics, and the structure is frozen at every temperature. Anharmonicity, the long free paths of sound waves, any electrons' heat and a film's interfaces are left out.", "known_error": "It usually reads low, and it failed its check on changes. For about 35 chalcogenide glasses and films at room temperature, it gave a median of about 0.75 of the measured value, and 0.6 to 1.15 for eight in ten. Most bulk selenides read about 0.7, as did Ge₂Sb₂Te₅, the best-measured film, while one laboratory's films and two Te-rich glasses mostly read high. It followed the changes among bulk Ge–Ga–Se glasses, but among like tellurides it did worse than assuming none. Other temperatures are unchecked, and many such glasses soften or crystallise below 600 K.", "cautions": ["Some of these results are doubtful; see the notes after them."], "at_300_k_w_per_m_k": 0.134, "along_x_y_and_z_at_300_k_w_per_m_k": [0.137, 0.146, 0.12], "by_temperature_w_per_m_k": {"100 K": 0.118, "150 K": 0.127, "200 K": 0.131, "250 K": 0.133, "300 K": 0.134, "400 K": 0.136, "500 K": 0.136, "600 K": 0.137}, "notes_on_the_results": {"cautions": ["In this cell, some interpolated modes away from Γ are imaginary, and are left out."]}}, "run_times": ["r²SCAN+rVV10 relaxation, perturbation theory and Allen–Feldman sums in our DFT code (99 atoms): 805 s on 16 vCPUs (AMD EPYC)."]}